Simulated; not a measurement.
{"formula": "Ni5Pt7", "space_group": "C2", "property": "band gap", "method": {"name": "HSE06, without phonons or spin–orbit coupling", "program": "dft", "known_error": "In our tests HSE06 closed several narrow gaps, of up to 0.3 eV, and an optical one of 0.75 eV. A zero can also be false where the real crystal has a lower symmetry."}, "notes": ["The remaining notes are on the crystal's structure and ground state.", "r²SCAN can give a metal moments that are too large, or that the real one lacks, and can choose the wrong order."], "values": {"band_gap_eV": 0.0}, "structure": {"cell": {"a": 13.147, "b": 5.341, "c": 4.657, "beta": 90.52}, "sites": [["Ni", "2a", 0, 0, 0], ["Ni", "4c", 0.1665, 0.0069, 0.3335], ["Ni", "4c", 0.1684, 0.2541, 0.8335], ["Pt", "2a", 0, 0.4901, 0], ["Pt", "2b", 0, 0.241, 0.5], ["Pt", "2b", 0, 0.7555, 0.5], ["Pt", "4c", 0.1687, 0.7634, 0.847], ["Pt", "4c", 0.1712, 0.5027, 0.3423]], "relaxed_in": "r²SCAN", "starting_structure": "a calculated one from the Alexandria database"}, "ground_state": {"method": "r²SCAN", "program": "dft", "energy_above_hull_meV_per_atom": 48, "band_gap_eV": 0.0, "band_gap_with_spin_orbit_eV": 0.0, "magnetic_order": "ferromagnetic"}, "notes_on_the_results": {"notes": ["Neither spin has a gap at the Fermi level in HSE06."]}, "run_times": {"this_property": ["HSE06 single point with band energies (12 atoms, 90 k-points, bands at 14 k-points, spin-polarised): 20 min on 16 vCPUs (AMD EPYC).", "HSE06 single point, with its SCF unconverged, 2 runs (12 atoms, 90 k-points, spin-polarised): 2.9 to 3.5 min each on 16 vCPUs (AMD EPYC).", "Together these used 7.0 vCPU-hours."]}}